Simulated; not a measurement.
{"formula": "SmCrS3", "space_group": "Pnma", "property": "electric field gradients and quadrupole couplings", "method": {"name": "r²SCAN", "program": "our DFT code", "known_error": "In our tests on 74 crystals, none a known magnet or with a U, 83 quadrupole couplings lay typically 10% from the measured ones, but small ones can be far off, and in four salts with nearly degenerate d orbitals Fe's Mössbauer splittings were mostly 1.6 to 3 times too large."}, "notes": ["The gradients are for atoms at rest. Vzz is the tensor's principal value of largest size. A coupling is the size of eQVzz/h, for the isotope's tabulated quadrupole moment Q (Stone, IAEA, INDC(NDS)-0833, 2021). A site's number counts its element's sites in the structure's order.", "The gradients are those of the magnetic state, whose order, uneven filling of the orbitals or slight distortion can give a site a gradient or an asymmetry that the structure's symmetry forbids. Where it makes a site's atoms differ, the largest is given. An NQR line leaves out the hyperfine field of that order, which would split it.", "Any hyperfine field from the 4f moments of Sm is left out.", "The remaining notes are on the crystal's structure and ground state.", "The measured crystal that matches it was made under high pressure, and may be only metastable at normal pressure.", "Sm is calculated as trivalent, with its 4f electrons held in the core, so their moment and levels are left out. Its PAW file is pslibrary's, regenerated with an added f projector that was set by agreement with VASP.", "Sm's empty 4f level may really lie below the conduction band, and narrow the gap.", "r²SCAN can choose the wrong magnetic order, or give one to a crystal that really has none."], "caution": "Some of these results are doubtful; see the notes after them.", "values": {"sites": {"Sm": {"Vzz_1e21_V_per_m2": null}, "Cr": {"Vzz_1e21_V_per_m2": -2.22, "asymmetry": 0.65, "isotope": "53Cr", "quadrupole_coupling_size_MHz": 8.05, "highest_NQR_line_MHz": 4.29}, "S1": {"Vzz_1e21_V_per_m2": -2.94, "asymmetry": 0.42, "Vzz_axis": "along b", "isotope": "33S", "quadrupole_coupling_size_MHz": 4.93, "highest_NQR_line_MHz": 2.54}, "S2": {"Vzz_1e21_V_per_m2": -4.77, "asymmetry": 0.48, "Vzz_axis": "at 75° to its shortest bond (to Cr)", "isotope": "33S", "quadrupole_coupling_size_MHz": 8.01, "highest_NQR_line_MHz": 4.16}, "S3": {"Vzz_1e21_V_per_m2": 1.05, "asymmetry": 0.82, "Vzz_axis": "along b", "isotope": "33S", "quadrupole_coupling_size_MHz": 1.77, "highest_NQR_line_MHz": 0.979}}}, "structure": {"cell": {"a": 7.668, "b": 3.749, "c": 13.037}, "sites": [["Sm", "4c", 0.0908, 0.25, 0.1712], ["Cr", "4c", 0.345, 0.25, 0.949], ["S", "4c", 0.1943, 0.25, 0.7894], ["S", "4c", 0.3394, 0.25, 0.5058], ["S", "4c", 0.4833, 0.25, 0.1113]], "relaxed_in": "r²SCAN", "starting_structure": "a calculated one from the Materials Project"}, "ground_state": {"method": "r²SCAN", "program": "our DFT code", "energy_above_hull_meV_per_atom": 0, "magnetic_order_without_4f_moments": "antiferromagnetic"}, "notes_on_the_results": {"notes": ["In 10²¹ V/m², Vzz comes out as −1.93 (asymmetry 0.09) at Sm. That isn't given as a value, since the 4f electrons are frozen as a round shell, which leaves out their own gradient.", "By Löwdin's projections, S1's p orbital along the axis of Vzz holds 1.62 electrons, and the two across it 1.57 each on average; S2's p orbital along the axis of Vzz holds 1.64 electrons, and the two across it 1.54 each on average; S3's p orbital along the axis of Vzz holds 1.57 electrons, and the two across it 1.57 each on average. These counts move charge from anions to cations, so they compare only between sites with like neighbours, and to about 0.03 electron. In our tests an imbalance of under 0.2 electron followed the gradient poorly.", "Where the asymmetry is near 1, Vzz's sign and axis say little.", "The remaining notes are on the crystal's structure and ground state.", "Against the structure on which the magnetic orders were first compared, the lowest one's relaxation strains the crystal by up to 1.6% and shifts atoms by up to 0.07 Å.", "Without a U, the gap in r²SCAN of a compound with moments on an open d shell can be several times too narrow."]}, "run_times": {"this_property": ["Our DFT code, r²SCAN single point with electric field gradients (20 atoms, 112 k-points, spin-polarised): 44 s on 16 vCPUs (AMD EPYC).", "Our DFT code, r²SCAN single point (20 atoms, 112 k-points, spin-polarised): 50 s on 16 vCPUs (AMD EPYC).", "Together these used 25 vCPU-minutes."]}}